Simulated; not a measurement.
{"formula": "CrH16C8O2Br2", "space_group": "P-1", "property": "orbital make-up of the electronic states", "method": {"name": "r²SCAN+rVV10, with Löwdin's projections of the states", "program": "our DFT code", "known_error": "In our tests on 61 crystals, our DFT code and VASP agreed within 0.05 eV on a centre and 1 point on a share nine times in ten, but another choice of orbitals often changes a share by 10 to 60% of itself, and typically moves a centre by 0.1 eV, or by 0.3 for an early metal's d and 0.7 for a metal's p."}, "notes": ["Our DFT code projects the states on free atoms' orbitals, made orthogonal by Löwdin's method, and our own script averages over energy, so counts and shares are approximate.", "A shell's centre is the mean energy of the middle 80% of its filled states, over all its element's atoms, and its marks are the means around their 10% and 90% points. Its count includes its share of the bonds, so a formally empty shell has one too.", "Energies are from the valence-band top, and states are counted down to −12 eV. A shell may have gaps between its marks, so its centre is a mean and needn't be a level. Weight in a distant band can pull a mark far out, and the centre too.", "The shares of the highest filled and the lowest empty state are means over any states that are degenerate with them. Those within 0.3 eV can differ, since a flatter band nearby can outweigh that state.", "The rest of the states lies in shells that aren't named, such as most elements' outer s, or in no orbital, as between the atoms. Most metals' empty p shells aren't projected on, so their neighbours' counts and shares take in part of that weight.", "These states are calculated without spin–orbit coupling, which would split Br 4p.", "The remaining notes are on the crystal's structure and ground state.", "Without a U, the gap in r²SCAN+rVV10 of a compound with moments on an open d shell can be several times too narrow.", "r²SCAN+rVV10 can choose the wrong magnetic order, or give one to a crystal that really has none."], "caution": "Some of these results are doubtful; see the notes after them.", "structure": {"cell": {"a": 4.004, "b": 7.376, "c": 9.159, "alpha": 87.61, "beta": 78.24, "gamma": 87.37}, "sites": [["Cr", "1a", 0, 0, 0], ["H", "2i", 0.0728, 0.2422, 0.4534], ["H", "2i", 0.098, 0.0303, 0.6478], ["H", "2i", 0.1175, 0.4613, 0.6374], ["H", "2i", 0.1834, 0.5835, 0.9098], ["H", "2i", 0.2093, 0.3828, 0.1517], ["H", "2i", 0.3634, 0.7527, 0.4605], ["H", "2i", 0.5047, 0.5488, 0.6615], ["H", "2i", 0.5059, 0.9307, 0.6578], ["C", "2i", 0.0634, 0.642, 0.8213], ["C", "2i", 0.1862, 0.7498, 0.5682], ["C", "2i", 0.2339, 0.582, 0.6666], ["C", "2i", 0.2366, 0.9033, 0.6657], ["O", "2i", 0.1007, 0.8386, 0.8169], ["Br", "2i", 0.3901, 0.7917, 0.1277]], "relaxed_in": "r²SCAN+rVV10", "starting_structure": "a measured one from the Crystallography Open Database"}, "values": {"filled_shells": {"Cr 3d": {"electrons_per_atom": 4.5, "centre_eV": -1.66, "lower_mark_eV": -4.3, "upper_mark_eV": -0.2}, "H 1s": {"electrons_per_atom": 0.6, "centre_eV": -6.73, "lower_mark_eV": -10.1, "upper_mark_eV": -4.2}, "C 2p": {"electrons_per_atom": 2.7, "centre_eV": -6.85, "lower_mark_eV": -9.8, "upper_mark_eV": -4.8}, "O 2p": {"electrons_per_atom": 4.1, "centre_eV": -6.39, "lower_mark_eV": -9.8, "upper_mark_eV": -3.1}, "Br 4p": {"electrons_per_atom": 5.6, "centre_eV": -3.23, "lower_mark_eV": -4.3, "upper_mark_eV": -2.3}}, "shares_within_0.3_eV_of_the_valence_band_top_percent": {"Cr 3d": 70, "Br 4p": 24, "O 2p": 1, "the rest": 5}, "shares_within_0.3_eV_of_the_conduction_band_bottom_percent": {"Cr 3d": 71, "Br 4p": 13, "O 2p": 4, "C 2p": 2, "H 1s": 1, "the rest": 9}, "shares_of_the_highest_filled_state_percent": {"Cr 3d": 69, "Br 4p": 25, "O 2p": 1, "the rest": 5}, "shares_of_the_lowest_empty_state_percent": {"Cr 3d": 71, "Br 4p": 13, "O 2p": 4, "C 2p": 2, "H 1s": 1, "the rest": 9}}, "ground_state": {"method": "r²SCAN+rVV10", "program": "our DFT code", "energy_above_hull_meV_per_atom": 140, "magnetic_order": "antiferromagnetic"}, "notes_on_the_results": {"notes": ["What a shell has below the lowest energy that is counted, as in the 2s bands of N, O and F, is left out, so its count can be short. That limit may run through a band here, so the marks and centres of H 1s may depend on it."]}, "run_times": {"this_property": ["Our DFT code, r²SCAN+rVV10 single point with density of states (58 atoms, 48 k-points, 448-point k-mesh for the density of states, spin-polarised): 4.5 min on 16 vCPUs (AMD EPYC)."]}}